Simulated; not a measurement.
{"step": "CH3CH2OH* + I* → CH3CH2O* + HI*", "face": "Mo(110)", "about": "Part of a network of reactions for the thermal atomic layer deposition of Mo on itself. The slab was cut from the crystal at rev-vdW-DF2's lattice (a = 3.149 Å), and is 6.7 Å thick, with its lowest 50% of atoms held. In rev-vdW-DF2's tests of this slab with Cl, CO and an adatom, a finer k-mesh than the energies' moved an energy of adsorption by up to 0.03 eV (1.5%), a wider cell (where the site was the same) by 0.02 eV (0.8%), and more held layers by 0.02 eV (0.9%), where the percentages are of those energies' mean size. ", "method": "Plane-wave PAW DFT in our DFT code. rev-vdW-DF2 made the structures and vibrations, from starts that learned potentials proposed, and r²SCAN+rVV10, optB88-vdW and RPBE are single points on those structures. optB88-vdW is close kin to rev-vdW-DF2, so their agreement shows little, and RPBE has no dispersion, so it binds large fragments too weakly. A star marks what is adsorbed. Each fragment is alone in its cell on a clean face, where a film that grows is crowded and rough. Energies are electronic, with no zero-point energy unless they say so. The slab is Mo64, with its lowest 32 atoms held, in a cell of 1.12 nm² by 25 Å, with a dipole correction. Its k-mesh is 2×2 shifted for structures and 3×3 for energies, which are extrapolated from a Gaussian smearing of 0.2 eV. Each energy had a search for lower electronic states. rev-vdW-DF2's also tested for a magnet, and the other methods have spin only where it found one. Wavenumbers are with the slab held still, so by the reduced mass the stretch of a bond to one of its atoms is too low, by up to about half where that atom is much the lighter. Reactants and products are each at their lowest found, and apart, from runs that aren't among those timed here. Atoms count as bonded within 1.22 times the sum of their covalent radii plus 0.1 Å, and hollows of different stacking aren't told apart.", "search": "The learned potential PET-MAD began 18 scans and 40 guesses with the bonds half made, and refined the lowest, which it also tried at 24 other places. Another learned potential climbed from 32 copies of the lowest tops. DFT tried 3 of the lowest paths, and a lower one may exist. Moves between sites and conformers are taken to be faster than the step. One calculator jumped between all these structures, which is the likely cause of any warning on its trajectory's energy.", "known_errors": ["Against 15 barriers of small molecules on Ru, Rh, Ir and NiAl, derived from measurements (three are those of functionals that match molecular beams, one of them RPBE), the mean absolute error was 0.41 eV (46% of the mean size) in rev-vdW-DF2, 0.50 (55%) in r²SCAN+rVV10, 0.35 (39%) in optB88-vdW and 0.16 (18%) in RPBE. On average rev-vdW-DF2 put the 7 from the gas 0.56 eV (77%) too low, the 5 splittings on the surface 0.29 eV (31%) too low and the 3 recombinations 0.28 eV (22%) too high. In rev-vdW-DF2, 29 differences between them of over 0.2 eV (0.87 on average) were 58% off, and 86% had the right sign. So rev-vdW-DF2 missed our pass mark (0.2 eV and 25%, with differences under 50% off and 85% right in sign). RPBE met it. Trends between faces are barely tested. No measured case had a halogen, a precursor or a large ligand, or was on Mo or a silicide.", "A random 162 steps were searched again on PET-MAD alone, about three times as hard and from another seed. In rev-vdW-DF2 its top was over 0.1 eV lower (about 14% of a typical barrier) in 24, and that much higher in 11. Only 10 of the lower ones were converged saddles that lead to the products, and those were at most 0.5 eV lower.", "As a test of the program alone, VASP made r²SCAN+rVV10 single points on the same structures for 1099 steps of smaller fragments without spin. Its barriers differed from our DFT code's by a mean 0.004 eV (0.6% of their mean size), and by at most 0.03."], "outcome": "The top is a saddle that was converged on DFT's forces, with a negative curvature along its mode. DFT relaxations from its two sides gave the structures before and after it. Those could stop at 0.05 eV/Å, so either may be a shelf and no true minimum.", "top_above_the_reactants_eV": {"rev-vdW-DF2": 1.21, "r²SCAN+rVV10": 1.34, "optB88-vdW": 1.19, "RPBE": 1.41, "range": "0.22 eV, 17% of their mean size (0.15 eV without RPBE)"}, "reaction_energy_eV": {"rev-vdW-DF2": 0.84, "r²SCAN+rVV10": 0.94, "optB88-vdW": 0.81, "RPBE": 0.96, "range": "0.15 eV, 17% of their mean size (0.13 eV without RPBE)", "signs": "agree"}, "rates": {"about": "By transition-state theory, at kT/h over the highest in free energy of the top and the two sides, with no tunnelling, diffusion or count of equivalent paths. Where two fragments meet, a constant is per site, and is to be multiplied by both coverages. The adsorbate's atoms vibrate harmonically on a rigid slab, with imaginary modes and those under 50 cm⁻¹ raised to that, which understates the entropy of what is loosely bound.", "°C": [200, 300, 400], "forward": {"rev-vdW-DF2_zero_point_change_to_the_top_eV": -0.19, "rev-vdW-DF2_prefactor_over_the_top_at_300_°C_per_s": "3.1e+12", "log10_rate_constant_per_s": {"rev-vdW-DF2": [1.5, 3.5, 4.9], "r²SCAN+rVV10": [0.2, 2.3, 3.9], "optB88-vdW": [1.7, 3.6, 5.0], "RPBE": [-0.7, 1.7, 3.3], "range": [2.4, 1.9, 1.7], "range_without_RPBE": [1.5, 1.3, 1.1]}}, "backward": {"rev-vdW-DF2_zero_point_change_to_the_top_eV": -0.04, "rev-vdW-DF2_prefactor_over_the_top_at_300_°C_per_s": "3.9e+12", "log10_rate_constant_per_s": {"rev-vdW-DF2": [9.0, 9.6, 10.1], "r²SCAN+rVV10": [8.7, 9.4, 9.9], "optB88-vdW": [8.9, 9.5, 10.0], "RPBE": [8.2, 9.0, 9.5], "range": [0.8, 0.6, 0.6], "range_without_RPBE": [0.3, 0.2, 0.2]}}}, "in_rev-vdW-DF2": {"apart": {"CH3CH2OH*": "O to 2 Mo", "I*": "I to 3 Mo", "CH3CH2O*": "O to 3 Mo", "HI*": "I to 2 Mo"}, "along_the_path": {"before": {"eV_against_the_top_on_the_structures_mesh": -1.2, "parting_O8–H9_Å": 0.99, "forming_H9–I10_Å": 2.62, "bonded": "O to 2 Mo; I to 3 Mo"}, "top": {"eV_against_the_top_on_the_structures_mesh": 0.0, "parting_O8–H9_Å": 1.96, "forming_H9–I10_Å": 1.72, "bonded": "O to 2 Mo; I to 2 Mo"}, "after": {"eV_against_the_top_on_the_structures_mesh": -0.04, "parting_O8–H9_Å": 2.63, "forming_H9–I10_Å": 1.74, "bonded": "O to 2 Mo; I to 3 Mo"}}, "at_the_top": {"bonds_to_the_slab_Å": {"O8–Mo(s)": [2.14, 2.2], "I10–Mo(s)": [2.84, 2.84]}, "own_bonds_Å": {"C1–C5": 1.51, "C5–O8": 1.44, "H9–I10": 1.72}, "bader_charge_e": -0.68, "bader_charges_e": {"C1": 0.02, "C5": 0.47, "O8": -1.11, "I10": -0.02}, "work_function_eV": {"clean": 4.84, "with_it": 3.99}, "d_band_centre_of_the_bonded_atoms_when_clean_eV": -0.21, "largest_move_of_a_slab_atom_Å": 0.14, "wavenumbers_cm-1": "334i 51 60 72 77 106 152 200 221 262 341 462 496 757 859 995 1067 1104 1259 1318 1353 1391 1421 1435 1644 2635 2918 2938 2991 3014", "structure_Å": "C1 0.00 0.00 3.63; H2 -0.05 -0.81 4.38; H3 0.04 0.96 4.16; H4 0.93 -0.12 3.05; C5 -1.21 -0.06 2.72; H6 -2.16 0.03 3.27; H7 -1.22 -1.06 2.21; O8 -1.17 1.00 1.74; H9 -1.58 2.48 2.96; I10 -1.90 4.10 2.47; Mo(s) -2.46 1.20 0.05; Mo(s) 0.31 1.13 0.12; Mo(s) -3.36 3.80 0.05; Mo(s) -0.54 3.81 0.00"}}, "run_times": ["a search for a fragment's poses with the learned potential PET-MAD (73 atoms): 307 s on 16 vCPUs (AMD EPYC).", "a search for a step's saddles with the learned potential PET-MAD (74 atoms): 1,652 s on 16 vCPUs (AMD EPYC).", "rev-vdW-DF2 search for a saddle and its ends in our DFT code, with the learned potential PET-MAD choosing the steps, 2 runs (74 atoms): 499 to 1,303 s each on 16 vCPUs (AMD EPYC).", "rev-vdW-DF2 relaxation of a slab in our DFT code (64 atoms): 29 s on 16 vCPUs (AMD EPYC).", "rev-vdW-DF2 single point on a slab in our DFT code, with a search for lower electronic states, 3 runs (64 to 74 atoms): 20 to 374 s each on 16 vCPUs (AMD EPYC).", "r²SCAN+rVV10 single point on a slab in our DFT code, with a search for lower electronic states, 2 runs (64 to 74 atoms): 162 to 166 s each on 16 vCPUs (AMD EPYC).", "optB88-vdW single point on a slab in our DFT code, with a search for lower electronic states, 2 runs (64 to 74 atoms): 41 to 91 s each on 16 vCPUs (AMD EPYC).", "RPBE single point on a slab in our DFT code, with a search for lower electronic states, 2 runs (64 to 74 atoms): 45 to 58 s each on 16 vCPUs (AMD EPYC).", "searches for saddles and their ends with a learned potential, and not DFT (74 atoms): 38 s on one shared H100.", "rev-vdW-DF2 force constants of an adsorbate by finite differences in our DFT code, 2 runs (74 atoms): 563 to 672 s each on 16 vCPUs (AMD EPYC)."]}